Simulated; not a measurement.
{"formula": "LaAg6Zn6", "space_group": "Immm", "property": "optical response and colour of a metal", "method": {"name": "r²SCAN", "program": "dft", "known_error": "In our tests on 21 metals, its reflectance near 633 nm missed the measured one by 4 percentage points in the median, but by 19 to 28 in copper, TiN and AuAl₂, and in an earlier test by 38 in VN."}, "notes": ["The spectrum is that of independent particles, without local fields or spin–orbit coupling. The free electrons' damping isn't calculated, but taken as 0.1 eV. The transitions between bands are smeared by 0.1 eV, and their lifetimes, which would smooth peaks and dips, are left out.", "A reflectance is a flat surface's at normal incidence, and the colour is that of its mirror reflection in daylight. They and ε are means over polarisations. The film is free-standing and has that mean ε, and the sunlight is AM1.5G. The sphere is far smaller than the wavelength, and a value for a range is a mean over photon energy.", "r²SCAN puts the filled d bands of Ag too high, so any transitions from them begin too low, in a true metal by some tenths of an eV. r²SCAN misplaces the f levels of La, so the transitions from or to them are unreliable.", "The lowest plasmon is taken as the first energy at which ε₁ rises through zero with an ε₂ under 2, or under 5 if that zero is sharp. The strongest peak of energy loss can lie far higher. Over 8 eV ε₁ often grazes zero, so the plasmon can be many eV wide, and another zero could have counted. Its energy hasn't been tested against measurement."], "structure": {"cell": {"a": 5.117, "b": 9.364, "c": 9.311}, "sites": [["La", "2a", 0, 0, 0], ["Ag", "4g", 0, 0.3489, 0], ["Ag", "4i", 0, 0, 0.3523], ["Ag", "4j", 0.5, 0, 0.2098], ["Zn", "4h", 0, 0.2704, 0.5], ["Zn", "8k", 0.25, 0.25, 0.25]], "relaxed_in": "r²SCAN", "starting_structure": "a calculated one from the Alexandria database"}, "values": {"unscreened_plasma_energy_of_free_electrons_eV": 5.01, "least_unscreened_plasma_energy_over_polarisations_eV": 4.94, "polarisation_of_plasmon_and_onset": "none, as they are those of the mean ε", "lowest_plasmon_eV": 9.17, "interband_onset_eV": null, "reflectance_percent": {"450 nm": 64, "550 nm": 71, "633 nm": 73, "650 nm": 74}, "permittivity_at_633_nm": {"ε1": -15, "ε2": 15}, "interband_ε2": {"0.5 eV": 110, "0.75 eV": 75, "1 eV": 50, "1.25 eV": 31, "1.5 eV": 25, "2 eV": 14, "3 eV": 6.8, "5 eV": 5.4}, "plasmonic_quality_−ε1/ε2_at_633_nm": 1.0, "colour_CIELAB": {"L*": 87, "a*": 0, "b*": 6, "C*": 6}, "sunlight_absorbed_by_an_opaque_piece_percent": 26, "daylight_through_a_10_nm_film_percent": 29, "width_of_hyperbolic_range_eV": 0.0, "absorption_of_a_small_sphere_in_water_um2_per_um3": {"400 to 700 nm": 22, "700 to 1350 nm": 3.0}, "mean_interband_ε2_from_800_to_2500_nm": 53}, "ground_state": {"method": "r²SCAN", "program": "dft", "energy_above_hull_meV_per_atom": 9, "magnetic_order": "none"}, "notes_on_the_results": {"notes": ["The free electrons' plasma energy is 5.01 eV (5.0 along a, 5.1 along b and 4.9 along c). With the transitions between bands, the lowest plasmon lies at 9.17 eV, where the mean ε₁ rises through zero and ε₂, with the free electrons' part, is 1.8.", "The mean ε₂ of the transitions between bands is already over 1 at 0.3 eV, the lowest energy that is looked at, so no onset is given. A clear window, in which it stays under 1 just above the plasmon, is looked for only where the plasmon lies under 5 eV.", "At 633 nm, depending on the polarisation, it reflects 72% along a, 71% along b and 77% along c, a contrast of 7 points by the unrounded values.", "The absorption of a small sphere of it in water has no strong, clear peak between 0.5 and 5 eV, but rises to 98 μm² per μm³ by 5 eV. The sphere's plasmon needs ε₁ near −3.5 and a small ε₂."]}, "run_times": {"this_property": ["r²SCAN single point with independent-particle optics (13 atoms, 320 k-points, 80-point k-mesh for the optics, 181 bands, k·p interpolation between the k-points): 2.8 min on 4 vCPUs (AMD EPYC)."]}}